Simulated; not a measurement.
{"formula": "CuSn3As4", "space_group": "Pmn2_1", "property": "orbital make-up of the electronic states", "method": {"name": "r²SCAN+rVV10, with Löwdin's projections of the states", "program": "our DFT code", "known_error": "In our tests on 61 crystals, our DFT code and VASP agreed within 0.05 eV on a centre and 1 point on a share nine times in ten, but another choice of orbitals often changes a share by 10 to 60% of itself, and typically moves a centre by 0.1 eV, or by 0.3 for an early metal's d and 0.7 for a metal's p."}, "notes": ["Our DFT code projects the states on free atoms' orbitals, made orthogonal by Löwdin's method, and our own script averages over energy, so counts and shares are approximate.", "A shell's centre is the mean energy of the middle 80% of its filled states, over all its element's atoms, and its marks are the means around their 10% and 90% points. Its count includes its share of the bonds, so a formally empty shell has one too.", "Energies are from the Fermi level, and states are counted down to −12 eV, or −17 for Sn 5s, Sn 5p, As 4s and As 4p. A shell may have gaps between its marks, so its centre is a mean and needn't be a level. Weight in a distant band can pull a mark far out, and the centre too.", "Densities of states are of both spins, and are converged to about 5%, except beside narrow peaks and in dips. Those at the Fermi level are averaged over about 0.1 eV, so beside a steep edge they take in its tail.", "The rest of the states lies in shells that aren't named, such as most elements' outer s, or in no orbital, as between the atoms. Most metals' empty p shells aren't projected on, so their neighbours' counts and shares take in part of that weight.", "These states are calculated without spin–orbit coupling, which would split Sn 5p."], "structure": {"cell": {"a": 8.894, "b": 6.991, "c": 6.755}, "sites": [["Cu", "2a", 0, 0.1741, 0], ["Sn", "2a", 0, 0.8147, 0.4931], ["Sn", "4b", 0.2492, 0.3257, 0.492], ["As", "2a", 0, 0.1695, 0.3492], ["As", "2a", 0, 0.8538, 0.886], ["As", "4b", 0.226, 0.313, 0.8833]], "relaxed_in": "r²SCAN+rVV10", "starting_structure": "a calculated one from the Alexandria database"}, "values": {"filled_shells": {"Cu 3d": {"electrons_per_atom": 9.7, "centre_eV": -3.33, "lower_mark_eV": -4.4, "upper_mark_eV": -1.9}, "Sn 5s": {"electrons_per_atom": 1.4, "centre_eV": -8.37, "lower_mark_eV": -12.9, "upper_mark_eV": -3.8}, "Sn 5p": {"electrons_per_atom": 2.2, "centre_eV": null, "lower_mark_eV": null, "upper_mark_eV": -1.8}, "As 4s": {"electrons_per_atom": 1.7, "centre_eV": -11.77, "lower_mark_eV": -13.1, "upper_mark_eV": -5.6}, "As 4p": {"electrons_per_atom": 3.7, "centre_eV": -3.98, "lower_mark_eV": -7.5, "upper_mark_eV": -1.6}}, "states_at_the_fermi_level_per_eV_per_atom": 0.28, "mean_states_per_eV_per_atom_in_ranges_from_the_fermi_level": {"−1.5 to 0 eV": 0.2, "−0.3 to 0 eV": 0.23, "0 to 0.3 eV": 0.39, "0 to 1.5 eV": 0.45}, "shares_at_the_fermi_level_percent": {"As 4p": 40, "Sn 5p": 23, "Sn 5s": 20, "As 4s": 8, "Cu 3d": 3, "the rest": 6}, "states_at_the_fermi_level_per_eV_per_atom_of_its_element": {"Cu 3d": 0.06, "Sn 5s": 0.15, "Sn 5p": 0.17, "As 4s": 0.044, "As 4p": 0.23}}, "ground_state": {"method": "r²SCAN+rVV10", "program": "our DFT code", "energy_above_hull_meV_per_atom": 68, "magnetic_order": "none"}, "notes_on_the_results": {"notes": ["Part of Sn 5p lies far down, among the s bands, which pull its lower mark down to −12.2 eV, and can pull its centre too, which comes out at −4.89 eV, so neither is given as a value.", "Within 1.5 eV of the Fermi level the density of states, per eV and atom and averaged over about 0.1 eV, is highest (0.62) at the lower end of that range. Within 1.5 eV of the Fermi level it is lowest (0.070) at −0.75 eV."]}, "run_times": {"this_property": ["Our DFT code, r²SCAN+rVV10 single point with density of states (16 atoms, 120 k-points, 800-point k-mesh for the density of states): 6.3 min on 16 vCPUs (Intel Xeon)."]}}